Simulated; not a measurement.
{"formula": "Mn2CuZn6", "space_group": "P6/mmm", "property": "plasma frequency and Fermi velocity", "method": {"name": "r²SCAN", "program": "The DFT code and BoltzTraP2 26.3.1", "known_error": "In our tests on 28 metals, its plasma frequencies missed the measured ones by 13% in the median and were mostly too high, most of all in the magnets Fe and FeSn, at 1.7 and 2.6 times the measured."}, "notes": ["BoltzTraP2 interpolated the bands from 1000 irreducible k-points. The sums over the Fermi surface are at 300 K, without spin–orbit coupling. The plasma frequency is Drude's, unscreened. All electrons are taken to have one mean free path λ, which isn't calculated. Correlations that make electrons heavier are left out.", "These are the figures of the magnetic order that is given, and can change much with that order.", "The remaining notes are on the crystal's structure and ground state.", "r²SCAN can give a metal moments that are too large, or that the real one lacks, and can choose the wrong order."], "caution": "The crystal's structure or ground state is in some doubt; see the notes after the results.", "values": {"plasma_frequency_eV": 3.86, "rms_fermi_velocity_1e5_m_per_s": 4.99, "resistivity_times_mean_free_path_1e-16_ohm_m2": 18.1, "lowest_plasma_frequency_eV": 3.61, "highest_plasma_frequency_eV": 4.31, "resistivity_times_mean_free_path_along_best_axis_1e-16_ohm_m2": 15.5, "resistivity_times_mean_free_path_along_worst_axis_1e-16_ohm_m2": 19.8}, "structure": {"cell": {"a": 7.309, "c": 2.699}, "sites": [["Mn", "2c", "1/3", "2/3", 0], ["Cu", "1a", 0, 0, 0], ["Zn", "6k", 0.3313, 0, 0.5]], "relaxed_in": "r²SCAN", "starting_structure": "a calculated one from the Alexandria database"}, "ground_state": {"method": "r²SCAN", "program": "dft", "energy_above_hull_meV_per_atom": 41, "magnetic_order": "antiferromagnetic"}, "notes_on_the_results": {"notes": ["The plasma frequency is 3.61 eV in the ab plane and 4.31 along c, with a root mean square of 3.86. On their own k-mesh, these sums have 0.32 states per eV and atom at the Fermi level.", "The resistivity times λ is 19.8 × 10⁻¹⁶ Ω m² in the ab plane and 15.5 along c, with a harmonic mean of 18.1.", "The remaining notes are on the crystal's structure and ground state.", "In its magnetic order, a distortion strains the crystal by up to 0.2%, which is averaged out in the structure that is given."]}, "run_times": {"this_property": ["r²SCAN single point with band energies, 8 runs (18 atoms, 432 k-points, spin-polarised): from 31 s (bands at 66 k-points) to 93 s (bands at 320 k-points) on 16 vCPUs (AMD EPYC), summing to 10 min.", "BoltzTraP2, band interpolation and Boltzmann transport, 4 runs (18 atoms, 16 bands): from 6 s (66 irreducible k-points) to 14 s (1,000 irreducible k-points) on 4 vCPUs (AMD EPYC), summing to 41 s.", "Together these used 2.7 vCPU-hours."]}}